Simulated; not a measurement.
{"series": "Wet etching of SiH₂(NH₂)–SiH₃, with 3 further water molecules", "what_changes": "the etchant", "about": "These values are gathered from the members' own records, and the series may have further members that aren't given here. A pair of members is compared in the methods that have both. The methods disagree on it if two put it in opposite orders, each by more than any stated margin, and it's otherwise too close to tell if one is within that margin. Signs are counted likewise. A percentage is null where the mean size is within the margin. Agreement between methods doesn't show that they're right.", "quantities": [{"quantity": "the free-energy barrier at 25 °C, in kJ/mol, as the largest rise from the separate reactants, their complex or an intermediate", "methods_and_checks": ["Each cluster is a free molecule, whose name gives the bond that breaks after a dash, or as atoms 1 and 2 of its SMILES, and one step's rate isn't a film's etch rate. The functionals' values are def2-TZVPD single points by PySCF 2.15.1, in SMD water unless another continuum is named, on B3LYP-D4's structures, which a learned potential proposed, and with B3LYP-D4's vibrations. Any CCSD(T) is Psi4 1.11's DLPNO, with MP2's correction to the basis limit and ωB97M-V's solvation. The separate reactants are the cluster alone, and the etchant with its waters, each at 1 mol/L but for water, which is pure. Every method's barrier is along the path whose top is the lowest found by ωB97M-V, though it may start from a minimum beside that path, and every method's highest free energy is on that same path, which needn't be the lowest by the other methods. These calculations missed their check against measurements. ωB97M-V's barriers are 13 kJ/mol (17%) off on average for molecules in water, and order 49 of 53 clearly different pairs rightly, but its differences are about as far off as the measured ones are large. Against films' etch rates it's 27 kJ/mol (30%) off for Si, Ge and their compounds, and 44 (54%) too low for metals' oxides. It orders only 24 of 35 clear pairs of films rightly, and wrongly makes nitride faster than silica in dilute HF, and Ge slower than Si in H₂O₂.", {"for": ["OH⁻"], "about": "Water's own path also runs in such a bath, so a barrier above water's doesn't mean that this etchant slows the step."}, {"for": ["H₂O₂, as an oxidant", "HO₂⁻, as an oxidant", "peracetic acid, as an oxidant"], "about": "In our oxidations by peroxides, ωB97M-V is on average 14 kJ/mol (about 12% of the barrier) above CCSD(T) at 100 highest saddles whose O–O is over 1.7 Å, by up to 49, but on average level with it at 292 shorter ones. So a barrier with a long O–O is probably too high, and its choice between two mechanisms with unlike O–O lengths is unreliable."}, {"for": ["H₂O₂, as an oxidant", "HO₂⁻, as an oxidant", "peracetic acid, as an oxidant"], "about": "The products' complex is the lowest oxidised form that was found, which may lie further steps beyond the last saddle."}]}, {"quantity": "the path's highest free energy above the separate reactants at 25 °C, in kJ/mol", "methods_and_checks": ["Each cluster is a free molecule, whose name gives the bond that breaks after a dash, or as atoms 1 and 2 of its SMILES, and one step's rate isn't a film's etch rate. The functionals' values are def2-TZVPD single points by PySCF 2.15.1, in SMD water unless another continuum is named, on B3LYP-D4's structures, which a learned potential proposed, and with B3LYP-D4's vibrations. Any CCSD(T) is Psi4 1.11's DLPNO, with MP2's correction to the basis limit and ωB97M-V's solvation. The separate reactants are the cluster alone, and the etchant with its waters, each at 1 mol/L but for water, which is pure. Every method's barrier is along the path whose top is the lowest found by ωB97M-V, though it may start from a minimum beside that path, and every method's highest free energy is on that same path, which needn't be the lowest by the other methods. These calculations missed their check against measurements. ωB97M-V's barriers are 13 kJ/mol (17%) off on average for molecules in water, and order 49 of 53 clearly different pairs rightly, but its differences are about as far off as the measured ones are large. Against films' etch rates it's 27 kJ/mol (30%) off for Si, Ge and their compounds, and 44 (54%) too low for metals' oxides. It orders only 24 of 35 clear pairs of films rightly, and wrongly makes nitride faster than silica in dilute HF, and Ge slower than Si in H₂O₂.", {"for": ["OH⁻"], "about": "Water's own path also runs in such a bath, so a barrier above water's doesn't mean that this etchant slows the step."}, {"for": ["H₂O₂, as an oxidant", "HO₂⁻, as an oxidant", "peracetic acid, as an oxidant"], "about": "In our oxidations by peroxides, ωB97M-V is on average 14 kJ/mol (about 12% of the barrier) above CCSD(T) at 100 highest saddles whose O–O is over 1.7 Å, by up to 49, but on average level with it at 292 shorter ones. So a barrier with a long O–O is probably too high, and its choice between two mechanisms with unlike O–O lengths is unreliable."}, {"for": ["H₂O₂, as an oxidant", "HO₂⁻, as an oxidant", "peracetic acid, as an oxidant"], "about": "The products' complex is the lowest oxidised form that was found, which may lie further steps beyond the last saddle."}], "members": [{"member": "water", "ωB97M-V": 71.7, "PBE0-D3(BJ)": 65.8, "r²SCAN-D4": 59.8, "LC-ωPBE-D3(BJ)": 74.1, "CCSD(T)": 84.5, "ωB97M-V in C-PCM": 77.1}, {"member": "OH⁻", "ωB97M-V": 37.8, "PBE0-D3(BJ)": 38.1, "r²SCAN-D4": 33.4, "LC-ωPBE-D3(BJ)": 46.3, "CCSD(T)": 42.7, "ωB97M-V in C-PCM": 39.9}, {"member": "HF", "ωB97M-V": 41.9, "PBE0-D3(BJ)": 49.5, "r²SCAN-D4": 43.3, "LC-ωPBE-D3(BJ)": 58.1, "CCSD(T)": 54.5, "ωB97M-V in C-PCM": 46.2}, {"member": "F⁻", "ωB97M-V": 66.8, "PBE0-D3(BJ)": 70.6, "r²SCAN-D4": 61.2, "LC-ωPBE-D3(BJ)": 74.3, "CCSD(T)": 78.3, "ωB97M-V in C-PCM": 62.3}, {"member": "HF₂⁻", "ωB97M-V": 49.8, "PBE0-D3(BJ)": 51.2, "r²SCAN-D4": 41.7, "LC-ωPBE-D3(BJ)": 51.3, "CCSD(T)": 59.3, "ωB97M-V in C-PCM": 58.3}, {"member": "H₂O₂, as an oxidant", "ωB97M-V": 61.1, "PBE0-D3(BJ)": 58.3, "r²SCAN-D4": 53.1, "LC-ωPBE-D3(BJ)": 72.0, "CCSD(T)": 69.7, "ωB97M-V in C-PCM": 62.4}, {"member": "HO₂⁻, as an oxidant", "ωB97M-V": 52.4, "PBE0-D3(BJ)": 53.7, "r²SCAN-D4": 51.1, "CCSD(T)": 58.0, "ωB97M-V in C-PCM": 50.3}, {"member": "peracetic acid, as an oxidant", "ωB97M-V": 25.9, "PBE0-D3(BJ)": 22.3, "r²SCAN-D4": 17.1, "LC-ωPBE-D3(BJ)": 44.7, "ωB97M-V in C-PCM": 31.1}]}, {"quantity": "the free energy of the whole reaction with the neutral reagent, between separate molecules with no explicit water at 25 °C, in kJ/mol", "methods_and_checks": ["Each cluster is a free molecule, whose name gives the bond that breaks after a dash, or as atoms 1 and 2 of its SMILES, and one step's rate isn't a film's etch rate. The functionals' values are def2-TZVPD single points by PySCF 2.15.1, in SMD water unless another continuum is named, on B3LYP-D4's structures, which a learned potential proposed, and with B3LYP-D4's vibrations. Any CCSD(T) is Psi4 1.11's DLPNO, with MP2's correction to the basis limit and ωB97M-V's solvation. The separate reactants are the cluster alone, and the etchant with its waters, each at 1 mol/L but for water, which is pure.", "Against eight measured equilibria, ωB97M-V's net reactions are 28 kJ/mol (109%) too favourable for the four in which HF replaces a borate's OH, and 6 (47%) off on average for the rest.", {"for": ["HF"], "about": "Against the NBS tables (Wagman et al., J. Phys. Chem. Ref. Data 11, Suppl. 2, 1982), ωB97M-V in SMD hydrates a lone HF 14 kJ/mol (43%) too weakly, and a water 4 kJ/mol (16%) too strongly, which by itself makes the side with HF too high."}], "members": [{"member": "water", "ωB97M-V": -116.6, "PBE0-D3(BJ)": -94.5, "r²SCAN-D4": -108.2, "LC-ωPBE-D3(BJ)": -102.4, "CCSD(T)": -110.8, "ωB97M-V in C-PCM": -120.3}, {"member": "HF", "ωB97M-V": -156.1, "PBE0-D3(BJ)": -132.1, "r²SCAN-D4": -148.7, "LC-ωPBE-D3(BJ)": -141.3, "CCSD(T)": -150.2, "ωB97M-V in C-PCM": -157.0}, {"member": "H₂O₂, as an oxidant", "ωB97M-V": -534.8, "PBE0-D3(BJ)": -506.9, "r²SCAN-D4": -521.4, "LC-ωPBE-D3(BJ)": -522.8, "CCSD(T)": -543.8, "ωB97M-V in C-PCM": -536.7}, {"member": "peracetic acid, as an oxidant", "ωB97M-V": -538.1, "PBE0-D3(BJ)": -507.9, "r²SCAN-D4": -515.2, "LC-ωPBE-D3(BJ)": -527.2, "CCSD(T)": -544.4, "ωB97M-V in C-PCM": -538.1}], "agreement": {"margin": 4.0, "all methods": {"on_each_member's_sign": {"agree": 4, "disagree": 0}, "on_each_pair's_order": {"agree": 5, "disagree": 1}}, "PBE0-D3(BJ) against ωB97M-V": {"on_each_member's_sign": {"agree": 4, "disagree": 0}, "on_each_pair's_order": {"agree": 5, "disagree": 0, "too_close_to_tell": 1}, "mean_difference": 26.1, "mean_absolute_difference_as_percent_of_the_mean_size": 7.7, "mean_absolute_difference_in_changes_between_members_as_percent_of_their_mean_size": 1.7}, "r²SCAN-D4 against ωB97M-V": {"on_each_member's_sign": {"agree": 4, "disagree": 0}, "on_each_pair's_order": {"agree": 5, "disagree": 0, "too_close_to_tell": 1}, "mean_difference": 13.0, "mean_absolute_difference_as_percent_of_the_mean_size": 3.9, "mean_absolute_difference_in_changes_between_members_as_percent_of_their_mean_size": 3.1}, "LC-ωPBE-D3(BJ) against ωB97M-V": {"on_each_member's_sign": {"agree": 4, "disagree": 0}, "on_each_pair's_order": {"agree": 5, "disagree": 0, "too_close_to_tell": 1}, "mean_difference": 13.0, "mean_absolute_difference_as_percent_of_the_mean_size": 3.9, "mean_absolute_difference_in_changes_between_members_as_percent_of_their_mean_size": 0.8}, "CCSD(T) against ωB97M-V": {"on_each_member's_sign": {"agree": 4, "disagree": 0}, "on_each_pair's_order": {"agree": 5, "disagree": 0, "too_close_to_tell": 1}, "mean_difference": -0.9, "mean_absolute_difference_as_percent_of_the_mean_size": 2.0, "mean_absolute_difference_in_changes_between_members_as_percent_of_their_mean_size": 3.5}, "ωB97M-V in C-PCM against ωB97M-V": {"on_each_member's_sign": {"agree": 4, "disagree": 0}, "on_each_pair's_order": {"agree": 5, "disagree": 0, "too_close_to_tell": 1}, "mean_difference": -1.63, "mean_absolute_difference_as_percent_of_the_mean_size": 0.5, "mean_absolute_difference_in_changes_between_members_as_percent_of_their_mean_size": 0.7}}}]}